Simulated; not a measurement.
{"formula": "TlAgUTe3", "space_group": "Cmcm", "property": "Bader charges", "method": {"name": "r²SCAN+rVV10, with Bader's analysis of the density", "program": "our DFT code", "known_error": "In our tests on over 100 crystals, our DFT code's and VASP's mean charges of an element differed by 0.01 e in the median, and by about 0.3 e at most, in perchlorates, where our DFT code's match a calculation with all the electrons."}, "notes": ["Sites are numbered by element in the order of the structure's list, and are given only where an element's atoms differ by 0.05 e or more.", "A Bader charge is not an oxidation state: in a salt it's usually smaller, and in an alloy it also counts how the atoms share the space.", "Our own script averages the atoms' charges, and gives any maximum of the density on a bond between two like atoms of a non-metal or metalloid to those atoms.", "Electrons between the atoms, as in an electride, count as an atom's unless the density has a maximum there.", "The values leave out spin–orbit coupling.", "The remaining notes are on the crystal's structure and ground state.", "A partly filled 5f shell has several states in r²SCAN, and a calculation can end in one that is up to 0.1 eV per atom above the lowest, with another gap and another ranking of the magnetic orders. In our tests, r²SCAN's volumes for metals with moments on uranium ran from 4% too small to 7% too large.", "DFT can miss strong correlation in the 5f bands of uranium, so the real states at the Fermi level may be quite different.", "r²SCAN+rVV10 can give a metal moments that are too large, or that the real one lacks, and can choose the wrong order."], "caution": "The crystal's structure or ground state is in some doubt; see the notes after the results.", "structure": {"cell": {"a": 4.404, "b": 15.089, "c": 11.399}, "sites": [["Tl", "4c", 0, 0.2413, 0.25], ["Ag", "4c", 0, 0.5362, 0.25], ["U", "4a", 0, 0, 0], ["Te", "4c", 0, 0.9208, 0.25], ["Te", "8f", 0, 0.362, 0.5482]], "relaxed_in": "r²SCAN+rVV10", "starting_structure": "a calculated one from the Open Quantum Materials Database"}, "values": {"mean_charges_e": {"Tl": 0.53, "Ag": -0.01, "U": 1.73, "Te": -0.75}, "charges_of_unlike_sites_e": {"Te1": -0.7, "Te2": -0.78}, "mean_basin_volumes_Å3": {"Tl": 30.8, "Ag": 21.6, "U": 22.5, "Te": 38.2}}, "ground_state": {"method": "r²SCAN+rVV10", "program": "our DFT code", "energy_above_hull_meV_per_atom": 0, "magnetic_order": "antiferromagnetic"}, "notes_on_the_results": {"notes": ["The remaining notes are on the crystal's structure and ground state.", "The ground state's moments on uranium are the spins alone, without the orbital moments that spin–orbit coupling brings. The real moments on uranium, and their order, may be quite different, and in many such metals they vanish."]}, "run_times": {"this_property": ["Our DFT code, r²SCAN+rVV10 single point with Bader charges (12 atoms, 288 k-points, spin-polarised): 3.3 min on 16 vCPUs (Intel Xeon)."]}}